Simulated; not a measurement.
{"formula": "TiO2", "space_group": "C2/m", "property": "Raman spectrum", "method": {"name": "harmonic modes at Γ, from force constants, Born charges and Raman tensors by perturbation theory in r²SCAN, with Placzek's formula for a powder's areas at 532 nm and 300 K, off resonance", "program": "The DFT code, with our own scripts for the modes, their symmetries and their areas", "known_error": "In our tests on 40 insulators, half of 110 measured Raman lines were met within 1.4%, and nine in ten within 7%; the line of largest area was the one that is measured strongest in 8 of 10 crystals (whose spectra we took from memory), and no efficiency was set against a measured one."}, "notes": ["Strongest means of largest area. Widths aren't calculated, and a narrow line may stand taller.", "Only a few kinds of bond are examined in naming a mode's motion, so it may also stretch others.", "The remaining notes are on the crystal's structure and ground state.", "In a wide-gap oxide of Ti, V, Nb, Ta, Mo or W, the gap in r²SCAN is typically 0 to 15% below the measured edge of absorption, by our tests."], "caution": "Some of these results are doubtful; see the notes after them.", "values": {"lines_allowed_by_symmetry": 18, "strongest_line_cm-1": 126, "strongest_line_percent_of_area": 14, "strongest_line_efficiency_1e-9_per_cm_per_sr": 790, "total_efficiency_1e-9_per_cm_per_sr": 5700, "lines": [{"frequency_cm-1": 126, "symmetry": "Bg", "area_percent_of_strongest": 100, "kinetic_energy_and_motion": "Ti 88%"}, {"frequency_cm-1": 142, "symmetry": "Ag", "area_percent_of_strongest": 35, "kinetic_energy_and_motion": "Ti 82%, O 18%"}, {"frequency_cm-1": 159, "symmetry": "Ag", "area_percent_of_strongest": 9, "kinetic_energy_and_motion": "O 65%, Ti 35%"}, {"frequency_cm-1": 187, "symmetry": "Ag", "area_percent_of_strongest": 37, "kinetic_energy_and_motion": "Ti 63%, O 37%"}, {"frequency_cm-1": 192, "symmetry": "Bg", "area_percent_of_strongest": 82, "kinetic_energy_and_motion": "Ti 72%, O 28%"}, {"frequency_cm-1": 234, "symmetry": "Bg", "area_percent_of_strongest": 30, "kinetic_energy_and_motion": "O 79%, Ti 21%"}, {"frequency_cm-1": 253, "symmetry": "Bg", "area_percent_of_strongest": 33, "kinetic_energy_and_motion": "O 89%"}, {"frequency_cm-1": 291, "symmetry": "Ag", "area_percent_of_strongest": 14, "kinetic_energy_and_motion": "O 86%"}, {"frequency_cm-1": 354, "symmetry": "Ag", "area_percent_of_strongest": 48, "kinetic_energy_and_motion": "O 84%, Ti 16%"}, {"frequency_cm-1": 370, "symmetry": "Ag", "area_percent_of_strongest": 22, "kinetic_energy_and_motion": "O 68%, Ti 32%"}, {"frequency_cm-1": 398, "symmetry": "Ag", "area_percent_of_strongest": 39, "kinetic_energy_and_motion": "O 86%"}, {"frequency_cm-1": 435, "symmetry": "Ag", "area_percent_of_strongest": 37, "kinetic_energy_and_motion": "Ti 53%, O 47%"}, {"frequency_cm-1": 459, "symmetry": "Bg", "area_percent_of_strongest": 53, "kinetic_energy_and_motion": "O 92%; stretches Ti–O"}, {"frequency_cm-1": 487, "symmetry": "Ag", "area_percent_of_strongest": 8, "kinetic_energy_and_motion": "O 76%, Ti 24%"}, {"frequency_cm-1": 560, "symmetry": "Ag", "area_percent_of_strongest": 25, "kinetic_energy_and_motion": "O 55%, Ti 45%"}, {"frequency_cm-1": 634, "symmetry": "Ag", "area_percent_of_strongest": 77, "kinetic_energy_and_motion": "O 84%, Ti 16%; stretches Ti–O"}, {"frequency_cm-1": 651, "symmetry": "Bg", "area_percent_of_strongest": 66, "kinetic_energy_and_motion": "O 99%; stretches Ti–O"}, {"frequency_cm-1": 850, "symmetry": "Ag", "area_percent_of_strongest": 11, "kinetic_energy_and_motion": "O 94%; stretches Ti–O"}], "optical_modes_by_where_symmetry_allows_them": {"Raman": "12Ag + 6Bg", "infrared": "5Au + 10Bu"}, "mean_electronic_permittivity": 5.53}, "measured": ["Measured on TiO2 (rutile, P42/mnm): electronic permittivity 7.37 (weighted mean over directions).", "Measured on TiO2 (rutile, P42/mnm): electronic permittivity 7."], "structure": {"cell": {"a": 12.187, "b": 3.733, "c": 6.561, "beta": 107.01}, "sites": [["Ti", "4i", 0.1007, 0, 0.2097], ["Ti", "4i", 0.1944, 0, 0.7827], ["O", "4i", 0.0583, 0, 0.8705], ["O", "4i", 0.133, 0, 0.5036], ["O", "4i", 0.264, 0, 0.1531], ["O", "4i", 0.3615, 0, 0.7942]], "relaxed_in": "r²SCAN", "starting_structure": "a calculated one from the Materials Project"}, "ground_state": {"method": "r²SCAN", "program": "dft", "energy_above_hull_meV_per_atom": 0, "magnetic_order": "none"}, "notes_on_the_results": {"notes": ["The line at 192 cm⁻¹ is 82% as strong as the strongest, so a small error could make them change places.", "In the vibration at 126 cm⁻¹, with the largest move of an atom taken as 0.1 Å, the first-order changes of length include −0.06 to +0.06 Å for Ti–O (1.76 to 2.02 Å long, and changing most at 1.92).", "For the three strongest lines, the sites with at least 15% of the kinetic energy are: Ti1 (76%) in the Bg line at 126 cm⁻¹; Ti2 (59%) and O2 (21%) in the Bg line at 192 cm⁻¹; O1 (59%) and O2 (22%) in the Ag line at 634 cm⁻¹. An element's sites are numbered in the structure's order.", "A separate calculation of its harmonic spectrum, by frozen waves, found no imaginary mode at its own wavevectors."]}, "run_times": {"this_property": ["r²SCAN DFPT Γ-point phonons, permittivity and Born charges with their ground state (12 atoms, 72 k-points, further k-points of its own for the field's response): 17 s on 16 vCPUs (AMD EPYC).", "r²SCAN DFPT Raman tensors and χ⁽²⁾ with their ground state (12 atoms, 75 k-points, 196-point k-mesh for the density and further k-points of its own for the field's response): 32 s on 16 vCPUs (AMD EPYC).", "Together these used 13 vCPU-minutes."]}}